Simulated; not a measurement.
{"formula": "NbO2", "space_group": "P2_1/c", "property": "lattice thermal conductivity", "of": {"temperature_K": 300}, "method": {"name": "the phonons' Boltzmann equation with three-phonon, four-phonon and isotope scattering, and wave-like tunnelling between branches, on forces from r²SCAN", "program": "The DFT code, phono3py 4.13 and FourPhonon 1.3, with our own scripts for the force constants", "known_error": "In our test of r²SCAN near 300 K on 44 crystals that are bonded in three dimensions, it lay typically 13% above single crystals' measured values and 50% above polycrystals', and one in ten was off by a factor of 2."}, "notes": ["The conductivity is a mean over directions, for the perfect lattice as it is at 0 K, whether or not that survives to this temperature.", "The force constants were fitted to the forces in 118 randomly displaced supercells, with Born charges found by perturbation theory with r²SCAN.", "The strongest bonds set the cubic forces' share, which says little of a loosely held atom.", "The carriers' medians are weighted by the heat that each mode carries, and that of the free path needn't be the product of the other two. These medians follow whichever modes still carry the heat, so more scattering can raise them.", "Branches are counted from the lowest at each wavevector.", "The phonons' mesh has 729 wavevectors, and a listed mode's share of the heat is that of all its equivalent wavevectors together. The modes nearest Γ also stand for the longer waves that the mesh misses, so their shares, and those of the lowest frequencies, depend on the mesh.", "Tunnelling between branches is in the conductivity, and is left out of the shares of the heat and of the medians.", "The grains' walls are taken to scatter every phonon. The values by axis within one grain have the bulk crystal's tunnelling.", "An element's sites are numbered in the order in which the structure lists them.", "Wavevectors q are in the reciprocal axes of the conventional cell."], "caution": "The crystal's structure or ground state is in some doubt; see the notes after the results.", "values": {"conductivity_W_per_m_K": 9.0, "conductivity_by_axis_W_per_m_K": {"a": 8.9, "b": 7.9, "c": 9.1}, "principal_conductivities_W_per_m_K": [7.9, 8.4, 11], "isotopically_pure_conductivity_W_per_m_K": 9.0, "conductivity_in_100_nm_grains_W_per_m_K": 6.3, "conductivity_by_axis_within_one_100_nm_grain_W_per_m_K": {"a": 6.1, "b": 5.8, "c": 6.3}, "frequency_below_which_heat_is_carried_in_100_nm_grains_cm-1": {"50%": 108, "90%": 293}, "percent_of_heat_by_the_lowest_three_branches_in_100_nm_grains": 61, "lattice_thermal_diffusivity_mm2_per_s": 3.3, "isochoric_heat_capacity_MJ_per_m3_K": 2.7, "heat_carriers": {"median_free_path_nm": 28, "median_speed_km_per_s": 3.5, "median_lifetime_ps": 7.6, "percent_of_heat_capacity_that_carries_half_the_heat": 1.3}, "frequency_below_which_heat_is_carried_cm-1": {"50%": 88, "90%": 251}, "percent_of_heat_by_frequency_cm-1": {"0 to 50": 18, "50 to 100": 40, "100 to 150": 18, "150 to 200": 8, "200 to 250": 6, "250 to 300": 4, "300 to 350": 3, "over 350": 3}, "percent_of_heat_by_branch": {"1": 29, "2": 18, "3": 24, "4": 5, "5": 2, "6": 2, "7 to 36": 19}, "modes_that_carry_the_most_heat": [{"branch": 3, "at": "q = (1/9, 0, 0)", "equivalent_wavevectors": 2, "frequency_cm-1": 59, "speed_km_per_s": 8.0, "lifetime_ps": 28, "percent_of_heat": 2.8}, {"branch": 3, "at": "q = (0, 1/9, 0)", "equivalent_wavevectors": 2, "frequency_cm-1": 56, "speed_km_per_s": 7.1, "lifetime_ps": 28, "percent_of_heat": 2.8}, {"branch": 3, "at": "q = (0, 0, 1/9)", "equivalent_wavevectors": 2, "frequency_cm-1": 56, "speed_km_per_s": 7.6, "lifetime_ps": 26, "percent_of_heat": 2.4}, {"branch": 3, "at": "q = (1/9, 0, −1/9)", "equivalent_wavevectors": 2, "frequency_cm-1": 55, "speed_km_per_s": 7.0, "lifetime_ps": 28, "percent_of_heat": 2.3}, {"branch": 1, "at": "q = (0, 0, 1/9)", "equivalent_wavevectors": 2, "frequency_cm-1": 29, "speed_km_per_s": 3.9, "lifetime_ps": 85, "percent_of_heat": 2.1}, {"branch": 2, "at": "q = (1/9, 0, 0)", "equivalent_wavevectors": 2, "frequency_cm-1": 28, "speed_km_per_s": 3.8, "lifetime_ps": 74, "percent_of_heat": 1.8}, {"branch": 1, "at": "q = (1/9, 0, −1/9)", "equivalent_wavevectors": 2, "frequency_cm-1": 30, "speed_km_per_s": 3.8, "lifetime_ps": 71, "percent_of_heat": 1.7}, {"branch": 3, "at": "q = (1/9, 1/9, 0)", "equivalent_wavevectors": 4, "frequency_cm-1": 80, "speed_km_per_s": 7.2, "lifetime_ps": 10, "percent_of_heat": 1.5}], "heat_capacity_weighted_anharmonic_linewidth_percent_of_frequency": 1.9, "cubic_forces_at_classical_thermal_displacements_percent_of_harmonic": 16, "four_phonon_percent_of_heat_carrying_phonons_scattering": 3, "tunnelling_percent_of_conductivity": 5}, "measured": ["Measured on NbO2 (I41/a): thermal conductivity 3 W/(m K) (film, 68 nm, in the basal plane, 295 K, time-domain thermoreflectance).", "Measured on NbO2 (I41/a): thermal conductivity 2.9 W/(m K) (film, 52 nm, along c, 295 K, time-domain thermoreflectance)."], "structure": {"cell": {"a": 5.692, "b": 4.845, "c": 5.7, "beta": 116.53}, "sites": [["Nb", "4e", 0.2309, 0.0227, 0.2156], ["O", "4e", 0.1242, 0.7281, 0.404], ["O", "4e", 0.4045, 0.1997, 0.6083]], "relaxed_in": "r²SCAN", "starting_structure": "a calculated one from the Open Quantum Materials Database"}, "ground_state": {"method": "r²SCAN", "program": "dft", "energy_above_hull_meV_per_atom": 0, "magnetic_order": "none"}, "notes_on_the_results": {"notes": ["The direction of the lowest principal value lies along b.", "The conductivity would be 3% higher without four-phonon scattering, and unchanged in the relaxation-time approximation.", "Our own correction for the longest sound waves, which phono3py's mesh samples poorly, gives 12% of the conductivity.", "Tunnelling isn't calculated again for the mean values without four-phonon scattering, with one isotope of each element and in grains, but is held at 0.45 W/(m K).", "By the fitted force constants, the lowest optical mode at Γ is 124 cm⁻¹, with 94% of its kinetic energy on O (51% on O1 and 43% on O2); and the lowest mode of the waves that double the cell, at q = (1/2, 1/2, 1/2), is 78 cm⁻¹, with 89% of its kinetic energy on Nb and 11% on O.", "A separate calculation of its harmonic spectrum, by frozen waves, found no imaginary mode at its own wavevectors.", "The remaining notes are on the crystal's structure and ground state.", "In r²SCAN, a gap as narrow as this crystal's is often half the real one, or less."]}, "run_times": {"this_property": ["Drawing of randomly displaced supercells: 2 s on 4 vCPUs (AMD EPYC).", "r²SCAN single point, 122 runs: from 13 s (36 atoms, 40 k-points) to 59 s (60 atoms, 72 k-points) on 16 vCPUs, summing to 53 min.", "r²SCAN DFPT permittivity and Born charges with their ground state (12 atoms, 160 k-points, further k-points of its own for the field's response): 21 s on 16 vCPUs (AMD EPYC).", "phono3py and FourPhonon, phonon Boltzmann transport with three-phonon scattering and randomly sampled four-phonon processes, after a fit of force constants to given forces (12 atoms, 729 three-phonon q-points): 7.2 min on 16 vCPUs (AMD EPYC).", "Together these used 16 vCPU-hours."]}}